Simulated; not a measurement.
{"title": "CH₃(g) + H* → CH₄(g), at a surface Ge atom on H-covered Ge(111)", "sort": "abstraction by a radical", "process": "epitaxy on Ge from the vapour, or its doping, pretreatment or contamination", "equation": "CH₃(g) + H* → CH₄(g)", "surface": "H-covered Ge(111): unreconstructed. Each dangling bond bears H. The site is a surface Ge atom. In the equation, * marks a group on the surface.", "molecules": ["the methyl radical"], "series": [{"series": "abstraction by a radical, as the reaction changes (crystal: Ge; face: (111); cover of the other sites: H; at a surface Ge atom)", "what_changes": "the reaction", "here": "CH₃(g) + H* → CH₄(g)"}, {"series": "abstraction by a radical, as the crystal changes (reaction: CH₃(g) + H* → CH₄(g); face: (111); cover of the other sites: H)", "what_changes": "the crystal", "here": "Ge, at a surface Ge atom"}, {"series": "abstraction by a radical, as the face changes (reaction: CH₃(g) + H* → CH₄(g); crystal: Ge; cover of the other sites: H; at a surface Ge atom)", "what_changes": "the face", "here": "(111)"}], "method": {"slab": "The slab has 8 atomic layers, and was built at the bulk's r²SCAN+rVV10 lattice constants. Its lowest two layers are held, as is the underside's ending of H. The top's reconstruction and cover were chosen, and weren't tested against others. For this record DFT relaxed all but the 27 held atoms of the slab's 90 (Ge₇₂H₁₈), in a periodic cell of 12.00 by 12.00 Å at 120° (1.25 nm²) that is 30 Å high.", "dft": "Plane-wave PAW DFT in our DFT code, with a cutoff of 510 eV (around which the plane waves fade out), a 2×2 mesh of k-points shifted from Γ by 0.5 and 0.5 of a step, Gaussian smearing of 0.02 eV and a dipole correction. Each gas is one molecule in a box, at the same cutoff. Structures were converged on r²SCAN+rVV10's own forces, to 0.03 eV/Å unless a doubt says otherwise, by our optimiser, in which a learned potential only chooses the next point. Each energy is then a single point with a search for lower electronic states, magnetic ones included. The values in HSE06-D3(BJ), rev-vdW-DF2 and RPBE are such single points on r²SCAN+rVV10's structures, and not those methods' own minima or saddles. RPBE has no dispersion term, so can put a state that dispersion binds, as it does a large adsorbed molecule, far too high.", "search": "Paths were searched with the potential PET-MAD (PET-MAD-S 1.6, learned from r²SCAN without spin), with D3(BJ) added. From 1 choice of reacting atoms it relaxed 80 poses with the bonds half made, tried to climb from 16 of them to saddles, and drove the bonds from 10 other starts, and found 10 paths, repeats included. One of the lowest paths was then tried in DFT. A lower path, or another reaction altogether, may exist. Any barrier between the gas and the path's start wasn't searched for in DFT.", "clusters": "A value “on a cluster” is the slab's in HSE06-D3(BJ), plus the named method's less HSE06-D3(BJ)'s on CH13Ge4, which is cut from each structure around the reacting atoms, with H on its 9 cut bonds. A gas is its own cluster. Those runs are our DFT code's, all-electron and scalar-relativistic, with the functionals in x2c-TZVPPall with added diffuse functions, and with no counterpoise correction. CCSD(T) is on restricted Hartree–Fock orbitals, with a frozen core and frozen natural orbitals, in x2c-TZVPPall, and MP2 adds the step to x2c-QZVPPall with diffuse functions, without extrapolating. Whatever the cluster leaves out, such as most of a molecule's binding by dispersion, stays the hybrid's. As a test of the cut, the change from r²SCAN+rVV10 to HSE06-D3(BJ) in the reaction energy differs by 0.01 eV between cluster and slab, or 1% of that value.", "zero_point_terms": "They are harmonic, from the vibrations of 9 atoms at and around the reacting bonds, with all the others held. Each is for r²SCAN+rVV10's own states, and needn't suit a method whose value is between others."}, "known_errors": ["This sort of step missed our check against measurements. Against 3 measured activation energies for an H atom to take hydrogen from silicon or diamond, with zero-point terms added and the lowest of our mechanisms for each, r²SCAN+rVV10 was off by 0.15 eV on average (131% of their mean size), and too low in each. Most of that error is diamond's, as silicon has almost no barrier.", "In 94 random steps of this kind, a second search with two to four times the tries found a path more than 0.1 eV lower, or one with no barrier, in 6, where barriers averaged 1.0 eV. Six slower ones hadn't ended, and neither search can find a mechanism that wasn't among its routes.", "On our structures, mostly of non-metals, VASP's single points repeated 133 of r²SCAN+rVV10's barriers to 0.008 eV on average (1% of their mean size), and 159 reaction energies to 0.012 eV (1%). A finer k-mesh moved such values by under 0.01 eV on average (under 1%), and by 0.17 eV at most.", "Energies are electronic ones, extrapolated to no smearing, with no zero-point, thermal or entropy terms and no spin–orbit coupling. They hold for this slab and coverage, and the slab's size wasn't varied for this case."], "doubts": ["Some of these results are doubtful; see the notes after them."], "reacting_bonds": {"site_and_mechanism": "the radical bonds to the H atom", "bonds_to_form": ["C91–H89"], "bonds_to_break": ["Ge5–H89"]}, "outcome": "No barrier was found along this path. DFT followed it downhill to the reacted state. It starts 0.08 eV below the reactants apart, with the gas's nearest atom 2.2 Å from one of the surface's. That took a rough scan of the bonds' lengths out of a shallow minimum, which rose by no more than 0.01 eV. The path's largest rise is from the path's end to the products apart.", "values": [{"quantity": "barrier from the path's start to its end", "definition": "No saddle was found, in r²SCAN+rVV10. The other methods didn't test that.", "eV": {"r²SCAN+rVV10": 0.0}}, {"quantity": "largest rise", "definition": "Each method's own largest rise from one state to a later one, between the reactants and the products, among the states that it calculated. In r²SCAN+rVV10 it's from the path's end to the products apart.", "eV": {"r²SCAN+rVV10": 0.09, "CCSD(T) on a cluster": 0.11, "HSE06-D3(BJ)": 0.13, "rev-vdW-DF2": 0.09, "RPBE": 0.02, "ωB97M-V on a cluster": 0.11}, "agreement": "The slab's 3 methods with dispersion span 0.04 eV.", "zero_point_term_to_add_eV": {"r²SCAN+rVV10": -0.03}}, {"quantity": "adsorption energy", "definition": "The energy of the path's start less that of the reactants apart. It's negative where the gas binds, before it reacts. Only places near the reacting sites were searched.", "eV": {"r²SCAN+rVV10": -0.08, "CCSD(T) on a cluster": -0.06, "HSE06-D3(BJ)": -0.11, "rev-vdW-DF2": -0.12, "RPBE": 0.02, "ωB97M-V on a cluster": -0.07}, "agreement": "The slab's 3 methods with dispersion agree on the sign, and span 0.04 eV.", "zero_point_term_to_add_eV": {"r²SCAN+rVV10": 0.04}}, {"quantity": "reaction energy", "definition": "The energy of the products apart less that of the reactants apart. It's negative where the step releases energy. The surface after was relaxed from this path's end, and may not be in its lowest form.", "eV": {"r²SCAN+rVV10": -1.51, "CCSD(T) on a cluster": -1.55, "HSE06-D3(BJ)": -1.61, "rev-vdW-DF2": -1.73, "RPBE": -1.7, "ωB97M-V on a cluster": -1.62}, "agreement": "The slab's 3 methods with dispersion agree on the sign, and span 0.22 eV, or 15% of r²SCAN+rVV10's value. RPBE, without dispersion, has the same sign as r²SCAN+rVV10.", "zero_point_term_to_add_eV": {"r²SCAN+rVV10": 0.2}}, {"quantity": "reaction energy before anything leaves", "definition": "The energy of the path's end less that of the reactants apart.", "eV": {"r²SCAN+rVV10": -1.6, "CCSD(T) on a cluster": -1.66, "HSE06-D3(BJ)": -1.74, "rev-vdW-DF2": -1.82, "RPBE": -1.65, "ωB97M-V on a cluster": -1.73}, "agreement": "The slab's 3 methods with dispersion agree on the sign, and span 0.22 eV, or 14% of r²SCAN+rVV10's value. RPBE, without dispersion, has the same sign as r²SCAN+rVV10.", "zero_point_term_to_add_eV": {"r²SCAN+rVV10": 0.23}}, {"quantity": "desorption energy of what leaves", "definition": "The energy of the products apart less that of the path's end. It includes the surface's relaxation afterwards, and no barrier to it was searched for.", "eV": {"r²SCAN+rVV10": 0.09, "CCSD(T) on a cluster": 0.11, "HSE06-D3(BJ)": 0.13, "rev-vdW-DF2": 0.09, "RPBE": -0.06, "ωB97M-V on a cluster": 0.11}, "agreement": "The slab's 3 methods with dispersion agree on the sign, and span 0.04 eV. RPBE, without dispersion, has the opposite sign to r²SCAN+rVV10.", "zero_point_term_to_add_eV": {"r²SCAN+rVV10": -0.03}}], "states": {"about": "All of these are r²SCAN+rVV10's, unless a key names another method. An atom's number is its place in the cell, and a bonded neighbour is any atom within about 1.3 times the sum of the covalent radii, which at a saddle can be a mere contact. Energies count from the surface before the step, with any arriving gas far away. Stiff vibrations are the harmonic ones above 1300 cm⁻¹, of the atoms around the reacting bonds alone. Bader's charges are left out where their basins were doubtful, and on a slab with covalent bonds between like atoms, where their signs can mislead. Löwdin's are on another scale, and are too positive by the electrons that their orbitals miss, as their mean shows. Atoms' moments are Hirshfeld's. A slab's gap and edges are those of the whole thin slab at its k-points, surface states and underside included, so they aren't the material's own. Those points omit Γ, so they can overstate even the slab's gap, and serve only to compare states. Where a molecule has no bound empty level, its LUMO is a state of its box. The dipole is the whole cell's, and is positive where its positive end is on top.", "in_order": [{"state": "the surface before the step", "is": "a minimum", "lengths_Å": {"Ge5–H89": 1.54}, "stiff_vibrations_per_cm": [2036], "bonded_neighbours_Å": {"Ge5": "H89 1.54, Ge14 2.44, Ge18 2.44, Ge17 2.44", "H89": "Ge5 1.54"}, "loewdin_charges_e": {"Ge5": 0.1, "H89": -0.02, "mean of all atoms": 0.03}, "gap_eV": {"r²SCAN+rVV10": 1.32, "HSE06-D3(BJ)": 1.65}, "band_edges_from_the_vacuum_eV": {"r²SCAN+rVV10": {"highest_filled": -4.62, "lowest_empty": -3.3}, "HSE06-D3(BJ)": {"highest_filled": -4.78, "lowest_empty": -3.13}}, "dipole_e_Å": 0.01}, {"state": "the arriving gas", "is": "a molecule of CH₃", "stiff_vibrations_per_cm": [1402, 1403, 3114, 3293, 3294], "bonded_neighbours_Å": {"C91": "H94 1.08, H93 1.08, H92 1.08"}, "loewdin_charges_e": {"C91": -0.48, "mean of all atoms": 0.04}, "moments_muB": {"molecule": 1.0, "C91": 0.82}, "homo_lumo_gap_eV": {"r²SCAN+rVV10": 3.84, "HSE06-D3(BJ)": 4.4}}, {"state": "the path's start", "is": "a minimum", "energy_eV": -0.08, "lengths_Å": {"C91–H89": 2.24, "Ge5–H89": 1.56}, "stiff_vibrations_per_cm": [1399, 1400, 1862, 3112, 3289, 3290], "bonded_neighbours_Å": {"Ge5": "H89 1.56, Ge14 2.44, Ge18 2.44, Ge17 2.44", "H89": "Ge5 1.56", "C91": "H94 1.08, H92 1.08, H93 1.08"}, "loewdin_charges_e": {"Ge5": 0.1, "H89": -0.01, "C91": -0.48, "mean of all atoms": 0.03}, "moments_muB": {"cell": 1.0, "C91": 0.74}, "gap_eV": {"r²SCAN+rVV10": 1.31, "HSE06-D3(BJ)": 1.65}, "dipole_e_Å": 0.04}, {"state": "the path's end", "is": "a minimum", "energy_eV": -1.6, "lengths_Å": {"C91–H89": 1.09, "Ge5–H89": 3.18}, "bonded_neighbours_Å": {"Ge5": "Ge18 2.44, Ge14 2.44, Ge17 2.44", "H89": "C91 1.09", "C91": "H92 1.09, H93 1.09, H94 1.09, H89 1.09"}, "loewdin_charges_e": {"Ge5": 0.01, "H89": 0.18, "C91": -0.64, "mean of all atoms": 0.03}, "moments_muB": {"cell": 1.0, "Ge5": 0.51}, "gap_eV": {"r²SCAN+rVV10": 0.52, "HSE06-D3(BJ)": 0.85}, "dipole_e_Å": -0.01}, {"state": "the surface after the step", "is": "a minimum", "bonded_neighbours_Å": {"Ge5": "Ge14 2.44, Ge18 2.44, Ge17 2.44"}, "loewdin_charges_e": {"Ge5": 0.01, "mean of all atoms": 0.03}, "moments_muB": {"cell": 1.0, "Ge5": 0.53}, "gap_eV": {"r²SCAN+rVV10": 0.53, "HSE06-D3(BJ)": 0.86}, "band_edges_from_the_vacuum_eV": {"r²SCAN+rVV10": {"highest_filled": -4.65, "lowest_empty": -4.12}, "HSE06-D3(BJ)": {"highest_filled": -4.8, "lowest_empty": -3.94}}, "dipole_e_Å": -0.02}, {"state": "the leaving gas", "is": "a molecule of CH₄", "lengths_Å": {"C91–H89": 1.09}, "bonded_neighbours_Å": {"H89": "C91 1.09", "C91": "H92 1.09, H93 1.09, H94 1.09, H89 1.09"}, "loewdin_charges_e": {"H89": 0.21, "C91": -0.65, "mean of all atoms": 0.04}, "homo_lumo_gap_eV": {"r²SCAN+rVV10": 9.74, "HSE06-D3(BJ)": 10.18}}]}, "structures": {"about": "Positions in Å of the reacting groups and the atoms that hold them, with the vacuum along +z. The slab is periodic in its plane, so two bonded atoms may be printed a cell apart. The minima and saddles are r²SCAN+rVV10's.", "the path's start": "Ge5 2.01 5.77 18.10; Ge14 2.01 3.46 17.31; Ge17 0.01 6.92 17.31; Ge18 4.01 6.92 17.31; H89 2.00 5.78 19.66; C91 1.73 5.92 21.88; H92 2.68 6.40 21.99; H93 0.83 6.51 21.79; H94 1.65 4.85 21.97", "the path's end": "Ge5 2.02 5.76 18.13; Ge14 2.01 3.47 17.33; Ge17 0.02 6.92 17.34; Ge18 4.00 6.92 17.33; H89 0.36 6.72 20.67; C91 0.20 6.77 21.74; H92 1.06 7.25 22.21; H93 -0.70 7.34 21.96; H94 0.10 5.76 22.13"}, "notes_on_the_results": {"doubts": ["The program warned of the electronic state or energy of the path's end (changed spin)."]}, "run_times": ["relaxations with the learned potential PET-MAD and D3(BJ) (90 atoms): 14 s on 8 vCPUs (Intel Xeon).", "search for the step's paths with the learned potential PET-MAD and D3(BJ) (94 atoms): 1,009 s on 16 vCPUs (AMD EPYC).", "r²SCAN+rVV10 relaxation in our DFT code, with the learned potential PET-MAD choosing the steps, 2 runs (89 to 90 atoms): 57 to 718 s each on 16 vCPUs (AMD EPYC).", "r²SCAN+rVV10 single point in our DFT code, with a search for lower electronic states, 4 runs (89 to 94 atoms): 137 to 649 s each on 16 vCPUs (AMD EPYC, AMD EPYC 9755, Intel Xeon 6975P-C).", "r²SCAN+rVV10 relaxation of a molecule in our DFT code, with the learned potential PET-MAD choosing the steps, 2 runs (4 to 5 atoms): 38 to 67 s each on 8 vCPUs (AMD EPYC, Intel Xeon).", "r²SCAN+rVV10 single point of a molecule in our DFT code, with a search for lower electronic states, 2 runs (4 to 5 atoms): 19 to 26 s each on 8 vCPUs (AMD EPYC, Intel Xeon).", "r²SCAN+rVV10 search for saddles and their ends in our DFT code, with the learned potential PET-MAD choosing the steps (94 atoms): 1,648 s on 16 vCPUs (AMD EPYC).", "rev-vdW-DF2 single point of a molecule in our DFT code, with a search for lower electronic states, 2 runs (4 to 5 atoms): 12 s each on 8 vCPUs (AMD EPYC).", "RPBE single point of a molecule in our DFT code, with a search for lower electronic states, 2 runs (4 to 5 atoms): 7 to 8 s each on 8 vCPUs (AMD EPYC).", "HSE06-D3(BJ) single point of a molecule in our DFT code, with a search for lower electronic states, 2 runs (4 to 5 atoms): 12 to 17 s each on 8 vCPUs (AMD EPYC).", "rev-vdW-DF2 single point in our DFT code, with a search for lower electronic states (90 atoms): 99 s on 16 vCPUs (AMD EPYC).", "RPBE single point in our DFT code, with a search for lower electronic states (90 atoms): 69 s on 16 vCPUs (AMD EPYC).", "HSE06-D3(BJ) single point in our DFT code, with a search for lower electronic states (90 atoms): 29 s on one H200.", "rev-vdW-DF2 single points on 3 structures in our DFT code, with a search for lower electronic states (94 atoms): 916 s on 16 vCPUs (Intel Xeon 6975P-C).", "RPBE single points on 3 structures in our DFT code, with a search for lower electronic states (94 atoms): 826 s on 16 vCPUs (Intel Xeon 6975P-C).", "HSE06-D3(BJ) single points on 3 structures in our DFT code, with a search for lower electronic states (94 atoms): 79 s on one H100.", "r²SCAN+rVV10 force constants by finite differences in our DFT code, 4 runs (89 to 94 atoms): 369 to 3,505 s each on 16 vCPUs (AMD EPYC, AMD EPYC 9755, Intel Xeon, Intel Xeon 6975P-C).", "r²SCAN+rVV10 force constants by finite differences in our DFT code, 2 runs (4 to 5 atoms): 78 to 191 s each on 8 vCPUs (AMD EPYC, Intel Xeon).", "single points of a molecule or a capped cluster in HSE06-D3(BJ), ωB97M-V, r²SCAN+rVV10, in a triple-zeta basis, in our DFT code, 6 runs (4 to 18 atoms): 3 to 40 s each on 8 vCPUs (AMD EPYC, AMD EPYC 9755, Intel Xeon).", "CCSD(T) of a molecule or a capped cluster in a triple-zeta basis, with MP2 in a quadruple-zeta one, in our DFT code, 4 runs (13 to 18 atoms): 30 to 467 s each on 16 vCPUs (AMD EPYC, AMD EPYC 9755, Intel Xeon).", "CCSD(T) of a molecule or a capped cluster in a triple-zeta basis, with MP2 in a quadruple-zeta one, in our DFT code, 2 runs (4 to 5 atoms): 3 to 7 s each on 8 vCPUs (AMD EPYC)."]}